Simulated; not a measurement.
{"formula": "Na2Ga2GeO6", "space_group": "C2/m", "property": "point defect", "of": {"defect": "Mg on Ga's site"}, "method": {"name": "r²SCAN supercell at one k-point, searched from several starting structures in PBEsol, relaxed in VASP, given its energies by single points in our DFT code, corrected for its size, and set against HSE06's band edges", "program": "VASP 6.6.1 for the supercells' structures, with our DFT code for their energies, our DFT code for the band edges and the permittivity, and pydefect 0.10.1 for the correction", "known_error": "Twenty-four acceptors' levels were 0.26 eV from measured ones on average, and mostly too deep, and localised holes were up to 0.8 eV too deep; formation energies were 0.5 eV off for Schottky and Frenkel pairs, nearly all in halides, and a like calculation of neutral oxygen vacancies was 0.8 eV off. All those tests but the oxygen vacancies' had VASP's energies for the supercells, and not our DFT code's. The cells weren't relaxed again in our DFT code, which would usually change the energies only slightly. A capture's relaxation and emission peak are more sensitive to that."}, "notes": ["Charges from +1 to −1 were calculated, in a supercell of 88 atoms whose images lie 10.1 Å apart. There, at one mean-value k-point, away from Γ, VASP relaxed nine defect structures with PBEsol, and then, with r²SCAN, the best at each charge that the defect held. A relaxation stops, often at its first step in the second functional, once it is predicted to gain under 4 meV more in the first or 8 meV in the second, and that gain is counted. One that runs out of steps may have up to 50 meV left. The size correction (after Kumagai and Oba) uses a static permittivity of 5.2 to 11.1 by axis.", "The remaining notes are on the crystal's structure and ground state.", "The gap in r²SCAN is typically 20 to 30% too narrow, by our tests."], "caution": "Some of these results are doubtful; see the notes after them.", "structure": {"cell": {"a": 5.074, "b": 8.725, "c": 5.719, "beta": 107.57}, "sites": [["Na", "4g", 0, 0.1696, 0], ["Ga", "4h", 0, 0.3344, 0.5], ["Ge", "2c", 0, 0, 0.5], ["O", "4i", 0.254, 0, 0.3145], ["O", "8j", 0.222, 0.1626, 0.6887]], "relaxed_in": "r²SCAN", "starting_structure": "a calculated one from the Alexandria database"}, "values": {"host_band_gap_eV": 5.15, "stable_charges": [0, -1], "further_charges_may_be_stable": true, "transition_levels": [{"charges": "0/-1", "above_valence_band_eV": 1.57, "below_conduction_band_eV": 3.58, "kind": "hole localised at the defect"}], "formation_energy_with_fermi_level_at_valence_band_top_eV": {"+1": null, "0": 1.76, "-1": 3.33}, "formation_energy_with_fermi_level_in_mid_gap_eV": 0.75, "growth_for_these_energies": {"favours_the_defect": "most", "chemical_potentials_from_elements_at_0_K_eV": {"Mg": -5.16, "Ga": -3.6}, "in_equilibrium_with": ["the phases into which the crystal would decompose, in its place", "O₂ gas at 1000 K and 1 bar", "solid NaGaO₂ from the Materials Project", "solid NaGaGeO₄ (structure by analogy)", "solid MgGa₂O₄ from OQMD", "solid Na₂GeO₃ from the Materials Project"]}, "unpaired_electrons": {"0": 1, "-1": 0}, "capture_of_a_carrier": {"charge_before": 0, "captures": "electron", "zero_phonon_line_eV": 3.58, "relaxation_energy_eV": 1.34, "mean_phonon_energy_meV": 60, "huang_rhys_factor": 22.1, "classical_barrier_to_nonradiative_capture_eV": 0.94, "emission_peak_if_radiative_eV": 2.25, "emission_width_at_300_K_eV": 0.74}}, "ground_state": {"method": "r²SCAN", "program": "our DFT code", "energy_above_hull_meV_per_atom": 12, "magnetic_order": "none"}, "notes_on_the_results": {"notes": ["Aligned by the mean electrostatic potential, HSE06's valence-band top lies 0.80 eV below r²SCAN's, and its conduction-band bottom 0.28 eV above r²SCAN's, whose gap is 4.07 eV with the supercell's settings. Unless it is said below, a deep level stays put while those edges move, so its depth changes by that edge's shift.", "The formation energies and levels are from single points in our DFT code with r²SCAN, at the same k-point, on the structures that VASP relaxed: the perfect cell's and the defect's at charges of +1, 0 and −1, and also as the trapped hole distorts it. The elements' energies are our DFT code's too, as the chemical potentials are. The structures, the spins, the orbitals that decide which states count and the relaxation that follows a capture are VASP's. So are r²SCAN's own gap and band edges above, and the energy by which the perfect crystal traps a carrier, which therefore compares only roughly with the energies here.", "At the level (0/−1) the hole is localised on a pair of O that were 2.67 Å apart. Its energy is taken from the orbital that it empties, in the distorted cell with that orbital filled, since r²SCAN would spread it out, and moves with the valence-band top from r²SCAN to HSE06. It isn't known whether the defect can turn positive, since no starting structure put a second hole into the first one's distortion.", "At a charge of −1, it has 6 O at 2.04 to 2.08 Å, where Ga had 6 O at 1.99 to 2.02 Å. At a charge of 0 the defect has the localised hole. It is shared by two O, which close from 2.67 to 2.41 Å and hold 46% of its orbital each.", "These energies put the crystal 12 meV per atom above its competing phases of other formulas, which is within the functional's error, so it is taken as level with them, which narrows the chemical potentials' range or fixes them.", "At a charge of 0 the defect can capture an electron from the conduction-band bottom, which frees 3.58 eV. The atoms then move, by 2.1 amu^½ Å in mass-weighted distance, and give 1.34 eV to phonons, so the emission peaks at 2.25 eV. Of that relaxation, 0.40 eV is the correction for the cell's size, mostly for the ions' polarisation beyond it. The motion and its forces are only those within the cell. By the forces that set off that motion, the phonons' mean energy is 60 meV, and so the Huang–Rhys factor is 22. That makes the band 0.67 eV wide at half its height in the cold, and 0.74 eV at 300 K. The two states' parabolas cross 0.94 eV up, which is the classical barrier to capture without light. Any error in HSE06's gap passes into these energies. Stiff modes rule the phonons' mean energy, so the Huang–Rhys factor is a lower bound. In our tests in GaN, this method's emission peaks were 0.15 to 0.9 eV too low.", "By this method a hole also traps itself in the perfect crystal, by 0.71 eV, so no more than the rest of its depth binds it to the defect.", "O₂ is taken as no richer than at 1000 K and 1 bar, and all else is at 0 K. With the Fermi level less than 1.82 eV below the conduction-band bottom its energy is below zero, so it would form until it had pushed the Fermi level back.", "Only the nearest neighbours are listed, so longer bonds may be left out. HSE06 often makes so wide a gap too narrow, by a few tenths of an eV or, in the widest, by over 2 eV, so levels may lie further from one edge or both than is given, and one just inside the true gap may be missed. The edges' error also passes into the formation energies of charged states, and of those with a shallow or localised carrier.", "With two or more holes, this defect may have a lower structure than the search found, since two O atoms can then bond, and not every pair was tried. So the values that this is likeliest to change aren't given, and the others are for the structures that were found."]}, "run_times": {"this_property": ["Our DFT code, r²SCAN single point (11 atoms, 84 k-points): 10 s on 4 vCPUs (Intel Xeon).", "Our DFT code, HSE06 single point with band energies (11 atoms, 45 k-points, bands at 3 k-points): 18 s on 16 vCPUs (AMD EPYC).", "Our DFT code, r²SCAN single point with band energies (11 atoms, 180 k-points, bands at 4 k-points): 20 s on 4 vCPUs (Intel Xeon).", "Our DFT code, r²SCAN DFPT Γ-point phonons, permittivity and Born charges with their ground state (11 atoms, 84 k-points, further k-points of its own for the field's response): 32 s on 16 vCPUs (Intel Xeon).", "pydefect, finite-size charge corrections, 15 runs: 2 to 5 s each on 4 vCPUs, summing to 49 s.", "Our DFT code, r²SCAN single point, 5 runs (88 atoms, 1 k-point): from 17 s (charged cell) to 3.8 min on 4 vCPUs (Intel Xeon), summing to 5.5 min.", "Our DFT code, r²SCAN single point with band energies (11 atoms, 180 k-points, bands at 18 k-points): 25 s on 4 vCPUs (Intel Xeon).", "Its runs, timed or not, include those on the perfect crystal, and any on an element, but not those behind its hull of competing phases."]}}